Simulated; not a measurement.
{"formula": "K2S2O7", "space_group": "C2/c", "property": "band gap under pressure", "method": {"name": "r²SCAN, from cells of slightly less and more volume with the shape and atoms relaxed, at 0 K", "program": "dft", "known_error": "In our tests of r²SCAN on nine mostly stiff crystals without moments, the gap's dE/d ln V was on average 1.0 eV from the measured one and its dE/dP 7 meV per GPa, though a soft crystal's error per GPa can be many times that."}, "notes": ["The remaining notes are on the crystal's structure and ground state.", "The gap in r²SCAN is typically 20 to 30% too narrow, by our tests."], "values": {"gap_slope_with_pressure_meV_per_GPa": 127, "gap_slope_with_log_volume_eV": -3.26, "least_direct_gap_slope_with_log_volume_eV": -3.47, "hydrostatic_bulk_modulus_GPa": 25.8}, "structure": {"cell": {"a": 12.313, "b": 7.302, "c": 7.287, "beta": 93.51}, "sites": [["K", "8f", 0.1469, 0.1479, 0.3567], ["S", "8f", 0.1026, 0.3188, 0.8608], ["O", "4e", 0, 0.5757, 0.25], ["O", "8f", 0.0568, 0.2108, 0.0045], ["O", "8f", 0.1525, 0.2056, 0.725], ["O", "8f", 0.1681, 0.473, 0.9238]], "relaxed_in": "r²SCAN", "starting_structure": "a calculated one from the Materials Project"}, "ground_state": {"method": "r²SCAN", "program": "dft", "energy_above_hull_meV_per_atom": 0, "band_gap_eV": 6.28, "magnetic_order": "none"}, "notes_on_the_results": {"notes": ["With 2% less and more volume (steps of 0.02 in ln V), and the shape and atoms relaxed, the pressure changes by +0.57 and −0.46 GPa, which is a bulk modulus of 25.8 GPa. Each 1% of volume changes a by 0.41%, b by 0.33% and c by 0.23%, and the angles too.", "The r²SCAN gap changes by +68 meV when squeezed and by −63 meV when stretched, so dE/d ln V is −3.26 eV and dE/dP is 126.7 meV per GPa.", "The least direct gap changes by +72 meV when squeezed and by −67 meV when stretched, so its dE/d ln V is −3.47 eV and its dE/dP is 134.8 meV per GPa."]}, "run_times": {"this_property": ["r²SCAN relaxation in a fixed cell, 9 runs (22 atoms, 135 k-points): from 15 s (4 steps) to 31 s (7 steps) on 16 vCPUs (AMD EPYC), summing to 3.3 min.", "r²SCAN single point with band energies, 3 runs (22 atoms, bands at 44 k-points): from 6 s (30 k-points) to 8 s (36 k-points) on 16 vCPUs (AMD EPYC), summing to 22 s.", "Together these used 59 vCPU-minutes."]}}